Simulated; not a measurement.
{"formula": "La12Co5Pd", "space_group": "C2/m", "property": "Bader charges", "method": {"name": "r²SCAN+rVV10, with Bader's analysis of the density", "program": "our DFT code", "known_error": "In our tests on over 100 crystals, our DFT code's and VASP's mean charges of an element differed by 0.01 e in the median, and by about 0.3 e at most, in perchlorates, where our DFT code's match a calculation with all the electrons."}, "notes": ["Sites are numbered by element in the order of the structure's list, and are given only where an element's atoms differ by 0.05 e or more.", "A Bader charge is not an oxidation state: in a salt it's usually smaller, and in an alloy it also counts how the atoms share the space.", "Our own script averages the atoms' charges, and gives any maximum of the density on a bond between two like atoms of a non-metal or metalloid to those atoms.", "Electrons between the atoms, as in an electride, count as an atom's unless the density has a maximum there.", "The remaining notes are on the crystal's structure and ground state.", "r²SCAN puts the magnetic metals Cr, Fe and Co too low in energy beside many of their compounds, so one that has been made can seem unstable, most of all where that element is among its competing phases."], "caution": "The crystal's structure or ground state is in some doubt; see the notes after the results.", "structure": {"cell": {"a": 7.082, "b": 12.27, "c": 12.79, "beta": 100.42}, "sites": [["La", "4i", 0.108, 0, 0.3792], ["La", "4i", 0.3013, 0, 0.8856], ["La", "8j", 0.1382, 0.3235, 0.3796], ["La", "8j", 0.2029, 0.1651, 0.1121], ["Co", "2a", 0, 0, 0], ["Co", "4g", 0, 0.3341, 0], ["Co", "4h", 0, 0.1668, 0.5], ["Pd", "2d", 0, 0.5, 0.5]], "relaxed_in": "r²SCAN+rVV10", "starting_structure": "a calculated one from the Alexandria database"}, "values": {"mean_charges_e": {"La": 0.77, "Co": -1.53, "Pd": -1.56}, "charges_of_unlike_sites_e": {"La1": 0.8, "La2": 0.73, "La3": 0.8, "La4": 0.73}, "mean_basin_volumes_Å3": {"La": 32.7, "Co": 24.7, "Pd": 31.3}}, "ground_state": {"method": "r²SCAN+rVV10", "program": "our DFT code", "energy_above_hull_meV_per_atom": 121, "magnetic_order": "ferromagnetic", "kind_of_order_is_decided_in_this_method": false}, "notes_on_the_results": {"notes": ["The remaining notes are on the crystal's structure and ground state.", "The magnetic order is undecided, since a rougher run with opposed spins, which are slight within the atomic spheres, ended near or below parallel spins and wasn't followed up. DFT often gives a metal weak moments that the real one lacks, so this one's may not be real."]}, "run_times": {"this_property": ["Our DFT code, r²SCAN+rVV10 single point with Bader charges, 2 runs (18 atoms, 196 k-points, spin-polarised): 3.1 to 25 min each on 16 vCPUs."]}}